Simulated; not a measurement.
{"formula": "LiLa2US6", "space_group": "P2_1/c", "property": "magnetic ground state among collinear orders", "method": {"name": "r²SCAN", "program": "dft", "known_error": "On compounds of Ce, Yb and the actinides in our tests, it told rightly whether a magnet has a net moment or is an antiferromagnet in 29 of 41, and gave moments to 30 of 43 that have no magnetic order. Its competing phases and elements may have used any of our builds. Put on one zero, their energies agreed within 0.13 meV per atom in nine of ten, but about one magnetic run in fifty ended in another state."}, "notes": ["The moments are spins alone, and a site's is that within a sphere whose radius is about 0.4 of its atom's shortest bond.", "A label such as S1 counts that element's sites, in the structure's order.", "The values with spin–orbit coupling rest on a further run, with no atom moved and the spins started along c. All the others leave it out. A small change in an actinide's spin doesn't show that the coupling matters little.", "A partly filled 5f shell has several states in r²SCAN, and a calculation can end in one that is up to 0.1 eV per atom above the lowest, with another gap and another ranking of the magnetic orders.", "The moments on uranium are the spins alone, without the orbital moment, which opposes the spin and is usually as large or larger. The real moments on uranium, and their order, may be quite different, or they may vanish.", "r²SCAN puts the filled 5f levels of uranium too high and the empty ones too low, so the real gap may be much wider than r²SCAN's.", "With spin–orbit coupling a gap in r²SCAN is usually too narrow, so it needn't be nearer the real one than the gap without."], "caution": "Some of these results are doubtful; see the notes after them.", "structure": {"cell": {"a": 6.682, "b": 7.344, "c": 11.56, "beta": 123.26}, "sites": [["Li", "2a", 0, 0, 0], ["La", "4e", 0.2118, 0.0937, 0.7462], ["U", "2d", 0.5, 0, 0.5], ["S", "4e", 0.1235, 0.1831, 0.4414], ["S", "4e", 0.259, 0.6934, 0.4363], ["S", "4e", 0.3738, 0.04, 0.2461]], "relaxed_in": "r²SCAN", "starting_structure": "a calculated one from the Alexandria database"}, "values": {"magnetic_order": "antiferromagnetic", "kind_of_order_is_decided_in_this_method": true, "net_moment_μB_per_formula_unit": 0.0, "site_moments_μB": {"U": [1.16, -1.16], "S1": [0.04, -0.04], "S2": [0.04, -0.04], "S3": [0.04, -0.04]}, "with_spin_orbit": {"sizes_of_spin_moments_μB": {"U": 1.06}}, "without_it_on_the_same_k_points": {"sizes_of_spin_moments_μB": {"U": 1.16}}, "list_of_orders": [{"order": "the ground state's order (spins opposed in none of the U–U pairs at 6.68 Å, half at 6.85 Å and all at 7.34 Å)", "energy_meV_per_magnetic_atom": -0.6}, {"order": "spins opposed in all of the U–U pairs at 6.68 Å, half at 6.85 Å and all at 7.34 Å", "energy_meV_per_magnetic_atom": -0.5}, {"order": "spins opposed in none of the U–U pairs at 6.68 Å, all at 6.85 Å and none at 7.34 Å", "energy_meV_per_magnetic_atom": -0.3}, {"order": "spins opposed in all of the U–U pairs at 6.68 Å, all at 6.85 Å and none at 7.34 Å", "energy_meV_per_magnetic_atom": -0.2}, {"order": "parallel spins", "energy_meV_per_magnetic_atom": 0}]}, "ground_state": {"method": "r²SCAN", "program": "dft", "energy_above_hull_meV_per_atom": 12}, "notes_on_the_results": {"notes": ["By their coarse meshes of k-points, the list's energies can be several meV off.", "The lowest orders that were compared lie within 1 meV per magnetic atom of each other, so in this method the crystal would order only below about 10 K, if at all, unless other pairs of spins couple more strongly.", "Spins are parallel out to 6.68 Å, and opposed in half of the U–U pairs at 6.85 Å and in half at 7.01 Å. The spins form alternating (011) layers, 5.8 Å apart. With its spins parallel, the net moment is 1.00 μB per formula unit, which counts the spin outside the spheres too.", "This is the lowest state found from nine collinear starts. The list's distances and energies, per U, are from rougher runs with fewer k-points, on the structure relaxed from parallel spins. With the full k-points, and relaxed only where that promised a gain, this state lies 0.6 meV per U below parallel spins. Relaxing this order promised next to no gain, so its structure is the one to which the parallel start relaxed. The list leaves out further states, from −0.2 up.", "The ground state's band edges weren't searched for again with spin–orbit coupling, so its gap with that may be too wide."]}}